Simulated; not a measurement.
{"formula": "MgIr4B4", "space_group": "P4_2/nmc", "property": "optical response and colour of a metal", "method": {"name": "r²SCAN", "program": "dft", "known_error": "In our tests on 21 metals, its reflectance near 633 nm missed the measured one by 4 percentage points in the median, but by 19 to 28 in copper, TiN and AuAl₂, and in an earlier test by 38 in VN."}, "notes": ["The spectrum is that of independent particles, without local fields or spin–orbit coupling. The free electrons' damping isn't calculated, but taken as 0.1 eV. The transitions between bands are smeared by 0.1 eV, and their lifetimes, which would smooth peaks and dips, are left out.", "A reflectance is a flat surface's at normal incidence, and the colour is that of its mirror reflection in daylight. They and ε are means over polarisations. The film is free-standing and has that mean ε, and the sunlight is AM1.5G. The sphere is far smaller than the wavelength, and a value for a range is a mean over photon energy. The dip is the lowest clear local minimum from 390 to 750 nm, and its place is only rough.", "The lowest plasmon is taken as the first energy at which ε₁ rises through zero with an ε₂ under 2, or under 5 if that zero is sharp."], "caution": "The crystal's structure or ground state is in some doubt; see the notes after the results.", "structure": {"origin_choice": 2, "cell": {"a": 5.4, "c": 7.123}, "sites": [["Mg", "2a", 0.75, 0.25, 0.75], ["Ir", "8g", 0.25, 0.504, 0.5967], ["B", "8g", 0.25, 0.0737, 0.8967]], "relaxed_in": "r²SCAN", "starting_structure": "a calculated one from the Alexandria database"}, "values": {"unscreened_plasma_energy_of_free_electrons_eV": 3.94, "least_unscreened_plasma_energy_over_polarisations_eV": 3.3, "polarisation_of_plasmon_and_onset": "across c", "lowest_plasmon_eV": null, "interband_onset_eV": null, "reflectance_percent": {"450 nm": 50, "550 nm": 50, "633 nm": 48, "650 nm": 48}, "permittivity_at_633_nm": {"ε1": 9.8, "ε2": 19}, "dip_in_reflectance": {"wavelength_nm": 740, "reflectance_percent": 46}, "interband_ε2": {"0.5 eV": 35, "0.75 eV": 25, "1 eV": 24, "1.25 eV": 20, "1.5 eV": 17, "2 eV": 20, "3 eV": 19, "5 eV": 8.0}, "colour_CIELAB": {"L*": 76, "a*": 0, "b*": 0, "C*": 0}, "sunlight_absorbed_by_an_opaque_piece_percent": 48, "daylight_through_a_10_nm_film_percent": 22, "width_of_hyperbolic_range_eV": 0.0, "absorption_of_a_small_sphere_in_water_um2_per_um3": {"400 to 700 nm": 11, "700 to 1350 nm": 6.1}, "mean_interband_ε2_from_800_to_2500_nm": 23}, "ground_state": {"method": "r²SCAN", "program": "dft", "energy_above_hull_meV_per_atom": 89, "magnetic_order": "none"}, "notes_on_the_results": {"notes": ["The free electrons' plasma energy is 3.94 eV (4.2 across c and 3.3 along c). The plasmon is given for light polarised across c, where the crystal conducts best. That polarisation's ε₁ first rises through zero at 1.31 eV, but with an ε₂ of 18 that is too damped to count as a plasmon. That polarisation has no plasmon up to 24 eV.", "Up to 8 eV, the mean ε₂ of the transitions between bands has a local peak of 21 at 2.2 eV. For light polarised across c, the ε₂ of the transitions between bands is already over 1 at 0.3 eV, the lowest energy that is looked at, so no onset is given.", "At 633 nm, depending on the polarisation, it reflects 47% across c and 50% along c, a contrast of 3 points.", "The absorption of a small sphere of it in water has no strong, clear peak between 0.5 and 5 eV, but rises to 47 μm² per μm³ by 5 eV. The sphere's plasmon needs ε₁ near −3.5 and a small ε₂.", "From 3.09 eV to 4.51 eV, ε₁ is negative for one polarisation and positive for another, and that is the widest of several such stretches. But to count as hyperbolic it has to be larger in size than ε₂ in both, and no such range is 0.05 eV wide. Within that stretch it comes nearest at 3.74 eV, where ε is −2.1 + 12i across c and 2.3 + 13i along c.", "The remaining notes are on the crystal's structure and ground state.", "Another structure of this formula, one from Alexandria in space group P4_2/n, lies 66 meV per atom below the crystal."]}, "run_times": {"this_property": ["r²SCAN single point with independent-particle optics (18 atoms, 294 k-points, 147-point k-mesh for the optics, 200 bands, k·p interpolation between the k-points): 2.4 min on 4 vCPUs (Intel Xeon)."]}}